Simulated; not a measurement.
{"formula": "KNa2O(OH)", "space_group": "I4mm", "property": "point defect", "of": {"defect": "K vacancy"}, "method": {"name": "DD-RSH-CAM supercell at one k-point, with the atoms held where r²SCAN left them after a search in PBEsol, and corrected for its size", "program": "VASP 6.6.1, with our DFT code for the band gap and the permittivities, and pydefect 0.10.1 for the correction"}, "notes": ["Charges from +1 to −1 were calculated, in a supercell of 54 atoms whose images lie 9.8 Å apart. There, at one mean-value k-point, away from Γ, VASP relaxed five defect structures with PBEsol, and then, with r²SCAN, the best at each charge that the defect held. A relaxation stops, often at its first step in the second functional, once it is predicted to gain under 4 meV more in the first or 8 meV in the second, and that gain is counted. One that runs out of steps may have up to 50 meV left. The size correction (after Kumagai and Oba) uses a static permittivity of 8.2 to 14.2 by axis.", "In our tests on nine oxides of Zn, Cd or main-group metals, DD-RSH-CAM's gap was always wider than the measured one, by 0.7 eV on average. So this gap may be too wide, and levels may lie nearer one edge or both than is given.", "The remaining notes are on the crystal's structure and ground state.", "The gap in r²SCAN is typically 20 to 30% too narrow, by our tests."], "caution": "Some of these results are doubtful; see the notes after them.", "values": {"host_band_gap_eV": 6.13, "stable_charges": [0, -1], "further_charges_may_be_stable": true, "transition_levels": [{"charges": "0/-1", "above_valence_band_eV": 2.51, "below_conduction_band_eV": 3.63}]}, "structure": {"cell": {"a": 3.901, "c": 10.448}, "sites": [["K", "2a", 0, 0, 0], ["Na", "4b", 0, 0.5, 0.2416], ["O", "2a", 0, 0, 0.364], ["O", "2a", 0, 0, 0.6302], ["H", "2a", 0, 0, 0.4601]], "relaxed_in": "r²SCAN", "starting_structure": "a calculated one, made by putting other elements into a structure from the Materials Project or the Crystallography Open Database and relaxing it with the learned potential PET-OMat"}, "ground_state": {"method": "r²SCAN", "program": "our DFT code", "energy_above_hull_meV_per_atom": 41, "magnetic_order": "none"}, "notes_on_the_results": {"notes": ["VASP then ran DD-RSH-CAM on three of the defect's structures and on the perfect cell, with the atoms held. Those are the states that were stable in r²SCAN or might become so, and the hybrid hasn't tested any other charge. The valence-band top is the perfect cell's highest level, moved by r²SCAN's step from its k-point to the true top, and the gap of 6.1 eV is DD-RSH-CAM's by our DFT code. DD-RSH-CAM's share of exact exchange falls from 100% at short range to 37% at long range, which is the inverse of the crystal's electronic permittivity, and is half way between at 0.4 Å.", "As the Fermi level rises through the gap, the defect's charge goes from 0 to −1. (0/−1) lies 2.51 eV above the valence-band top and 3.63 eV below the conduction-band bottom. No positive state was found to be stable in the gap (but no starting structure put a second hole into the first one's distortion).", "Counting from the valence-band top, the study from r²SCAN's energies, in HSE06's gap of 3.8 eV, has (0/−1) at 1.28 eV. That puts (0/−1) 2.56 eV below HSE06's conduction-band bottom. That study's energy at a charge of 0 isn't plain r²SCAN's, whose self-interaction tends to spread a carrier. The trapped hole's energy is taken from its orbital, as calculated in the same structure without that carrier.", "At a charge of −1, its 4 nearest H (at first 2.79 Å away) move by under 0.05 Å on average, its 8 nearest O (at first 3.08 to 3.10 Å away) move about 0.05 Å outwards, and its 8 nearest Na (at first 3.19 to 3.33 Å away) move about 0.15 Å inwards. At a charge of 0, with one unpaired electron and 95% of the atoms' spin on one O, its 4 nearest H (at first 2.79 Å away) move by under 0.05 Å on average, its 8 nearest O (at first 3.08 to 3.10 Å away) move about 0.1 Å outwards, and its 8 nearest Na (at first 3.19 to 3.33 Å away) move about 0.1 Å inwards.", "With self-interaction taken out, the study in r²SCAN traps a hole 1.28 eV from the valence-band top, at a charge of 0. Methods can differ by half an eV or more on such a carrier, even on one structure.", "The study in r²SCAN has these doubts, which the hybrid hasn't tested. With the Fermi level at the valence-band top, Na on K's site and a distant vacancy of Na together cost 1.1 eV less, so there this vacancy may turn into such a pair."], "on_the_method": {"known_error": "This sort of defect wasn't checked systematically, but donors' levels deeper than 0.1 eV were 0.4 eV from measured ones on average, and anion vacancies' 0.2 eV."}}, "run_times": {"this_property": ["Our DFT code, r²SCAN DFPT permittivity and Born charges with their ground state (6 atoms, 128 k-points, further k-points of its own for the field's response): 12 s on 4 vCPUs (Intel Xeon).", "Our DFT code, RPA@r²SCAN dielectric matrix at one q-point with its ground state (6 atoms, 9 k-points, 714 empty bands, 150 eV screening cutoff): 12 s on 4 vCPUs (Intel Xeon).", "Our DFT code, DD-RSH-CAM single point (6 atoms, 147 k-points): 3.3 min on 16 vCPUs (Intel Xeon).", "Our DFT code, DD-RSH-CAM's screened stand-in single point with band energies, 2 runs (6 atoms, 147 k-points): 3.9 min (bands at 2 k-points) and 5.2 min (bands at 1 k-point) on 16 vCPUs (Intel Xeon).", "Our DFT code, r²SCAN single point (6 atoms, 128 k-points): 5 s on 4 vCPUs (Intel Xeon).", "Our DFT code, HSE06 single point with band energies, 2 runs (6 atoms, 147 k-points): 2.6 min (bands at 2 k-points) and 2.7 min (bands at 1 k-point) on 16 vCPUs (Intel Xeon).", "Our DFT code, r²SCAN single point with band energies (6 atoms, 243 k-points, bands at 4 k-points): 5 s on 4 vCPUs (Intel Xeon).", "Our DFT code, r²SCAN DFPT Γ-point phonons, permittivity and Born charges with their ground state (6 atoms, 128 k-points, further k-points of its own for the field's response): 17 s on 4 vCPUs (Intel Xeon).", "pydefect, finite-size charge corrections, 12 runs: 2 to 4 s each on 4 vCPUs (AMD EPYC), summing to 36 s.", "Its runs, timed or not, include those on the perfect crystal, and the semilocal search for the defect's structures."]}}